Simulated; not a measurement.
{"material": "amorphous SiO₂/largely crystalline HfO₂ with an oxide layer of 75% Lu and 25% Al", "family": "dipole layers between amorphous silica and largely crystalline hafnia", "design": {"dopant": "Al", "codopant": "Lu", "share": 75}, "added_cations_1e14_per_cm2": {"Al": 1.81, "Lu": 5.44}, "method": "Learned potentials made this structure. NEP89 quenched the two films, and PET-MAD relaxed them, and then, with every mass set to 25 u, melted the middle of the stack at 5000 K, held it at 3200 K for 4.5 ps, cooled it to 1400 K in 9 ps and then to 100 K, and relaxed it. r²SCAN at 500 eV (PAW, Γ point, dipole correction) then relaxed it for up to 12 steps, towards 0.12 eV/Å. Atoms tagged 0 stayed where the potentials put them, and those tagged 2 moved as one body. The undoped stacks' and crystalline oxides' values were calculated beforehand in the DFT code, with the same PAW files. A threshold shift is the vacuum step of a blank, which is the same stack with a layer of HfO₂, less this stack's.", "check_against_measurements": "This method missed its check: for six elements, differences between mean shifts were 0.32 V off, where 0.25 was allowed and predicting no change gives 0.44. That supports a large change's direction, and not its size. The other quantities are unchecked. Measured with Al alone, in other stacks: +40 mV for each 10¹⁴/cm² (Suarez-Segovia et al., IEEE Electron Device Letters), and +0.12 V for 0.56 nm of its oxide (Zheng et al., IEEE Transactions on Electron Devices, 2022). No measured shift was compared for Lu.", "limits": "There is no silicon channel, gate metal or fixed charge, and the layer was put at the interface by hand. The potentials have no explicit long-range electrostatics. PET-MAD's energies favour large dipoles more than r²SCAN's do, so it probably exaggerates differences between layers. The slab's free faces can set its gap. The melt's height is fixed by an assumed volume for each oxide, which the added thickness mostly repeats.", "note": "This is one small glass. Its step scatters from glass to glass by 0.6 to 1.2 V, depending on the layer, so only the mean of many is a prediction. A state's shares are as the DFT code divides it among the atoms, and another division would give other shares.", "zero_of_the_shifts": "The blank only adds HfO₂ to HfO₂, which should shift nothing, yet its vacuum step lies 0.26 ± 0.05 V from that of the stack with no layer, for an unknown cause. So the zero of these shifts is unsure by about that much, and those from the blank were mostly more negative than the measured ones. This layer's mean shift is negative from the blank and positive from the stack with no layer, so the calculation doesn't show which way it moves a threshold.", "threshold_shift_of_all_cells_V": {"mean": -0.116, "standard_error": 0.075, "cells": 128, "mean_from_the_stack_with_no_layer": 0.149}, "r2SCAN": {"vacuum_step_hafnia_less_silica_eV": -1.827, "slab_gap_eV": 4.037, "highest_filled_state_shares": {"Si": 0.0, "O": 0.92, "Hf": 0.05, "Lu": 0.04, "Al": 0.0}, "lowest_empty_state_shares": {"Si": 0.0, "O": 0.39, "Hf": 0.61, "Lu": 0.0, "Al": 0.0}, "threshold_shift_V": -0.477, "largest_force_left_eV_per_angstrom": 0.228, "dopants": {"Al": {"effective_coordination_number": 4.12, "oxygen_bond_angstrom": 1.798, "share_of_its_oxygens_on_Si": 0.75, "share_of_its_oxygens_on_Hf": 0.38}, "Lu": {"effective_coordination_number": 5.2, "oxygen_bond_angstrom": 2.205, "share_of_its_oxygens_on_Si": 0.56, "share_of_its_oxygens_on_Hf": 0.59}}, "Si_O_Si_bridges": 39, "oxygens_on_one_Si": 19, "O_O_bonds": 0}, "structure_from_the_learned_potentials": {"cell_angstrom": [10.5, 10.5, 29.0], "elements": "Si O Si Si Si O O Si O O Si O O O O O Si O Si O O O O Si O Si Si O O O O Si O O O Si Si Si O O O Si Si Si Si O Si O O O O O O Si O O Si O O O O O O O O O Si O O Si O O Hf Hf O O O O Hf O Hf O O O O O O O Hf O O O O Hf Hf O O O Hf Hf O O Hf Hf O O O Hf O O O O O O O Hf Hf O Hf O O O O O O O O Hf O Hf O Hf Hf O O Hf O Hf O Hf O Hf Hf O O O O Lu Lu O O O Al O O Lu Lu Al O O O Lu O Lu", "tags": "00010100000110000111010101100011010000111011011010101100001101001110101121222121112211121121222212212221221122112221221111221112121121122122111111111111111111111111", "positions_angstrom": [[4.517, 4.554, 6.197], [3.075, 4.313, 6.89], [4.161, 9.939, 6.214], [6.866, 8.864, 12.274], [8.043, 7.101, 6.28], [4.318, 0.637, 10.226], [4.951, 3.144, 5.541], [3.866, 0.668, 8.695], [1.1, 3.578, 8.557], [8.564, 9.489, 8.646], [5.426, 1.963, 6.558], [1.519, 6.657, 11.805], [9.445, 0.213, 10.812], [9.339, 2.092, 8.285], [1.422, 2.11, 6.45], [8.844, 5.83, 5.683], [1.598, 0.598, 7.03], [7.366, 8.218, 13.788], [5.451, 0.752, 11.35], [7.854, 8.615, 10.974], [9.036, 8.365, 6.342], [1.642, 9.357, 11.837], [6.899, 2.22, 7.123], [6.499, 7.621, 15.1], [2.257, 0.732, 8.509], [5.634, 6.083, 11.341], [9.095, 9.245, 10.144], [7.51, 6.721, 7.777], [4.508, 1.939, 7.911], [8.569, 0.456, 6.388], [7.963, 10.248, 12.9], [0.673, 8.06, 11.691], [5.689, 4.797, 7.304], [9.598, 4.432, 13.719], [2.621, 10.382, 5.995], [6.006, 6.187, 8.076], [9.541, 4.578, 6.399], [8.461, 1.982, 6.904], [1.55, 1.587, 12.138], [5.755, 6.045, 9.696], [10.386, 8.258, 10.261], [9.264, 9.726, 7.178], [3.301, 3.995, 14.732], [9.413, 3.555, 15.122], [1.624, 3.633, 7.004], [5.087, 1.93, 12.403], [2.822, 6.311, 12.776], [5.227, 0.574, 5.743], [5.947, 7.511, 11.976], [0.638, 4.596, 6.14], [7.859, 3.023, 15.076], [5.017, 7.252, 7.355], [9.991, 8.034, 12.807], [1.796, 0.16, 12.78], [9.304, 4.631, 8.032], [4.519, 5.859, 5.206], [5.155, 7.275, 5.729], [0.322, 10.137, 7.223], [6.733, 5.076, 12.065], [3.341, 0.054, 13.485], [6.736, 7.377, 5.345], [9.571, 7.278, 15.168], [4.384, 8.617, 5.308], [4.37, 9.854, 7.854], [7.364, 8.131, 16.363], [9.897, 3.634, 10.483], [8.277, 0.855, 11.742], [8.979, 3.137, 5.882], [0.778, 10.454, 14.063], [10.008, 3.449, 8.917], [5.581, 9.868, 12.152], [6.945, 1.114, 10.81], [3.643, 2.878, 22.274], [1.692, 6.491, 19.615], [8.886, 1.467, 21.788], [3.645, 1.505, 23.748], [1.896, 3.996, 21.972], [3.638, 7.482, 20.014], [0.144, 2.881, 22.269], [7.351, 0.198, 19.586], [5.576, 1.409, 19.646], [10.444, 5.362, 20.145], [5.392, 1.467, 21.788], [3.641, 6.765, 23.719], [2.194, 10.124, 18.857], [10.212, 6.289, 17.979], [5.123, 10.272, 18.588], [1.898, 9.252, 21.96], [5.516, 6.609, 19.587], [2.057, 4.706, 18.746], [7.144, 4.326, 23.792], [0.124, 2.676, 20.069], [3.64, 4.323, 23.794], [0.147, 8.135, 22.24], [5.392, 5.474, 23.358], [8.892, 3.992, 21.977], [8.913, 8.379, 18.26], [3.649, 9.561, 23.778], [8.896, 0.211, 23.366], [6.901, 1.885, 16.517], [5.391, 3.993, 21.982], [0.146, 4.326, 23.787], [7.146, 8.132, 22.244], [3.658, 3.676, 18.086], [0.143, 6.765, 23.712], [5.389, 6.72, 21.766], [0.069, 10.09, 16.513], [9.004, 6.76, 19.69], [5.401, 9.25, 21.963], [1.896, 6.725, 21.762], [2.901, 9.91, 15.962], [5.444, 7.774, 18.011], [7.141, 1.507, 23.749], [0.148, 9.563, 23.778], [0.145, 1.506, 23.739], [8.799, 1.584, 19.617], [3.648, 8.133, 22.242], [7.141, 6.766, 23.72], [8.634, 6.457, 16.759], [4.788, 4.898, 19.038], [7.51, 0.107, 16.818], [9.501, 4.599, 16.335], [8.888, 6.722, 21.763], [7.15, 9.562, 23.783], [7.099, 2.677, 20.205], [7.574, 5.908, 18.527], [0.235, 7.994, 20.126], [1.895, 5.474, 23.35], [5.055, 8.285, 15.142], [7.141, 2.879, 22.275], [3.602, 2.298, 19.875], [6.96, 9.207, 18.197], [8.893, 5.473, 23.353], [5.437, 2.43, 17.837], [7.13, 7.895, 20.14], [5.398, 0.211, 23.367], [1.899, 1.469, 21.786], [1.681, 1.351, 19.597], [8.896, 9.25, 21.961], [1.899, 0.211, 23.364], [1.751, 2.14, 17.661], [0.353, 9.113, 18.304], [1.396, 0.962, 15.887], [7.06, 6.068, 15.025], [3.362, 4.437, 16.267], [4.756, 3.742, 14.109], [2.433, 4.973, 13.719], [10.491, 4.101, 18.317], [3.626, 8.919, 17.846], [0.019, 2.383, 15.165], [1.842, 7.725, 17.999], [2.785, 2.373, 14.744], [3.578, 9.025, 14.53], [8.618, 2.225, 12.499], [2.984, 7.617, 13.696], [9.43, 9.328, 14.604], [0.076, 3.052, 12.28], [4.278, 1.636, 13.994], [8.69, 2.516, 17.885], [4.072, 5.828, 11.832], [10.352, 0.247, 19.399], [8.688, 6.367, 13.43], [5.659, 1.417, 15.031], [6.632, 3.33, 13.253]]}, "structure_after_r2SCAN": {"cell_angstrom": [10.5, 10.5, 29.0], "elements": "Si O Si Si Si O O Si O O Si O O O O O Si O Si O O O O Si O Si Si O O O O Si O O O Si Si Si O O O Si Si Si Si O Si O O O O O O Si O O Si O O O O O O O O O Si O O Si O O Hf Hf O O O O Hf O Hf O O O O O O O Hf O O O O Hf Hf O O O Hf Hf O O Hf Hf O O O Hf O O O O O O O Hf Hf O Hf O O O O O O O O Hf O Hf O Hf Hf O O Hf O Hf O Hf O Hf Hf O O O O Lu Lu O O O Al O O Lu Lu Al O O O Lu O Lu", "tags": "00010100000110000111010101100011010000111011011010101100001101001110101121222121112211121121222212212221221122112221221111221112121121122122111111111111111111111111", "positions_angstrom": [[4.517, 4.554, 6.197], [3.075, 4.313, 6.89], [4.161, 9.939, 6.214], [6.91, 8.805, 12.278], [8.043, 7.101, 6.28], [4.258, 0.577, 10.227], [4.951, 3.144, 5.541], [3.866, 0.668, 8.695], [1.1, 3.578, 8.557], [8.564, 9.489, 8.646], [5.426, 1.963, 6.558], [1.465, 6.547, 11.672], [9.46, 0.143, 10.795], [9.339, 2.092, 8.285], [1.422, 2.11, 6.45], [8.844, 5.83, 5.683], [1.598, 0.598, 7.03], [7.245, 8.339, 13.909], [5.414, 0.546, 11.32], [7.823, 8.597, 10.918], [9.036, 8.365, 6.342], [1.498, 9.251, 11.79], [6.899, 2.22, 7.123], [6.244, 7.596, 15.037], [2.257, 0.732, 8.509], [5.627, 5.964, 11.33], [9.087, 9.186, 10.117], [7.51, 6.721, 7.777], [4.508, 1.939, 7.911], [8.569, 0.456, 6.388], [7.906, 10.196, 12.825], [0.574, 7.922, 11.63], [5.689, 4.797, 7.304], [9.246, 4.366, 13.69], [2.621, 10.382, 5.995], [6.006, 6.187, 8.076], [9.541, 4.578, 6.399], [8.461, 1.982, 6.904], [1.421, 1.521, 12.047], [5.717, 6.068, 9.694], [10.324, 8.14, 10.19], [9.264, 9.726, 7.178], [3.11, 3.838, 14.633], [9.121, 3.463, 15.074], [1.624, 3.633, 7.004], [5.058, 1.661, 12.429], [2.694, 6.235, 12.733], [5.227, 0.574, 5.743], [6.373, 7.186, 12.114], [0.638, 4.596, 6.14], [7.612, 2.824, 15.064], [5.017, 7.252, 7.355], [9.883, 7.845, 12.742], [1.64, 0.089, 12.685], [9.304, 4.631, 8.032], [4.519, 5.859, 5.206], [5.155, 7.275, 5.729], [0.322, 10.137, 7.223], [6.563, 4.771, 11.932], [3.173, -0.063, 13.396], [6.736, 7.377, 5.345], [9.272, 7.187, 15.151], [4.384, 8.617, 5.308], [4.37, 9.854, 7.854], [6.933, 7.95, 16.435], [9.886, 3.638, 10.487], [8.251, 0.789, 11.659], [8.979, 3.137, 5.882], [0.615, 10.409, 13.963], [10.008, 3.449, 8.917], [5.502, 9.576, 11.984], [6.887, 0.963, 10.76], [3.125, 2.726, 22.239], [1.172, 6.367, 19.536], [8.368, 1.315, 21.753], [3.127, 1.354, 23.713], [1.378, 3.844, 21.936], [3.116, 7.354, 19.992], [-0.374, 2.729, 22.234], [6.848, 0.045, 19.657], [5.081, 1.288, 19.625], [9.942, 5.243, 20.126], [4.874, 1.315, 21.753], [3.123, 6.614, 23.684], [1.724, 9.995, 18.882], [9.83, 6.249, 17.984], [4.638, 10.136, 18.612], [1.38, 9.1, 21.925], [4.939, 6.5, 19.564], [1.557, 4.577, 18.645], [6.626, 4.174, 23.757], [-0.371, 2.535, 20.046], [3.122, 4.172, 23.759], [-0.371, 7.984, 22.205], [4.874, 5.322, 23.322], [8.374, 3.841, 21.942], [8.456, 8.306, 18.274], [3.132, 9.41, 23.743], [8.378, 0.059, 23.33], [6.534, 1.8, 16.561], [4.874, 3.842, 21.947], [-0.372, 4.174, 23.752], [6.628, 7.98, 22.209], [3.186, 3.542, 18.016], [-0.375, 6.614, 23.677], [4.871, 6.569, 21.731], [-0.229, 10.011, 16.42], [8.508, 6.656, 19.655], [4.883, 9.098, 21.928], [1.378, 6.574, 21.726], [2.593, 9.808, 15.893], [4.936, 7.641, 17.974], [6.623, 1.356, 23.714], [-0.37, 9.411, 23.743], [-0.372, 1.355, 23.704], [8.302, 1.421, 19.6], [3.13, 7.981, 22.206], [6.623, 6.614, 23.685], [8.298, 6.363, 16.699], [4.293, 4.78, 18.986], [7.063, 0.023, 16.958], [9.161, 4.495, 16.303], [8.37, 6.57, 21.727], [6.632, 9.411, 23.748], [6.606, 2.543, 20.171], [7.245, 5.728, 18.421], [-0.24, 7.884, 20.089], [1.377, 5.322, 23.315], [4.82, 8.262, 14.953], [6.623, 2.728, 22.24], [3.112, 2.198, 19.869], [6.474, 9.069, 18.226], [8.375, 5.322, 23.318], [4.975, 2.303, 17.815], [6.61, 7.722, 20.088], [4.881, 0.06, 23.332], [1.382, 1.317, 21.751], [1.211, 1.235, 19.565], [8.378, 9.099, 21.926], [1.381, 0.06, 23.329], [1.435, 1.987, 17.605], [-0.113, 9.0, 18.25], [1.129, 0.891, 15.823], [6.765, 6.035, 14.87], [3.093, 4.299, 16.163], [4.567, 3.542, 14.024], [2.293, 4.812, 13.551], [9.946, 4.001, 18.345], [3.152, 8.826, 17.809], [-0.202, 2.356, 15.073], [1.391, 7.632, 17.944], [2.561, 2.233, 14.652], [3.303, 8.941, 14.473], [8.554, 2.155, 12.417], [2.672, 7.49, 13.733], [9.345, 9.185, 14.493], [0.013, 3.058, 12.321], [4.096, 1.492, 13.95], [8.228, 2.431, 17.894], [4.069, 5.953, 11.876], [9.878, 0.148, 19.299], [8.322, 6.285, 13.306], [5.366, 1.228, 15.081], [6.507, 3.123, 13.195]]}, "run_times": ["melt and quench of 2 cells with the learned potential PET-MAD, 64 runs (164 atoms): 2,341 to 5,345 s each on 4 vCPUs (AMD EPYC, Intel Xeon).", "r²SCAN relaxation, 128 runs (164 atoms): 129 to 1,800 s each on 16 vCPUs (AMD EPYC, Intel Xeon).", "HSE06 single point, 4 runs (164 atoms): 453 to 1,175 s each on 16 vCPUs (AMD EPYC, Intel Xeon)."]}